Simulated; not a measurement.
{"formula": "SrAg2Al2", "space_group": "P4/nmm", "property": "optical response and colour of a metal", "method": {"name": "r²SCAN", "program": "dft", "known_error": "In our tests on 21 metals, its reflectance near 633 nm missed the measured one by 4 percentage points in the median, but by 19 to 28 in copper, TiN and AuAl₂, and in an earlier test by 38 in VN."}, "notes": ["The spectrum is that of independent particles, without local fields or spin–orbit coupling. The free electrons' damping isn't calculated, but taken as 0.1 eV. The transitions between bands are smeared by 0.1 eV, and their lifetimes, which would smooth peaks and dips, are left out.", "A reflectance is a flat surface's at normal incidence, and the colour is that of its mirror reflection in daylight. They and ε are means over polarisations. The film is free-standing and has that mean ε, and the sunlight is AM1.5G. The sphere is far smaller than the wavelength, and a value for a range is a mean over photon energy.", "r²SCAN puts the filled d bands of Ag too high, so any transitions from them begin too low, in a true metal by some tenths of an eV.", "The lowest plasmon is taken as the first energy at which ε₁ rises through zero with an ε₂ under 2, or under 5 if that zero is sharp. The strongest peak of energy loss can lie far higher. Over 8 eV ε₁ often grazes zero, so the plasmon can be many eV wide, and another zero could have counted. Its energy hasn't been tested against measurement."], "values": {"unscreened_plasma_energy_of_free_electrons_eV": 5.39, "least_unscreened_plasma_energy_over_polarisations_eV": 4.44, "polarisation_of_plasmon_and_onset": "across c", "lowest_plasmon_eV": 9.71, "interband_onset_eV": null, "reflectance_percent": {"450 nm": 64, "550 nm": 71, "633 nm": 74, "650 nm": 73}, "permittivity_at_633_nm": {"ε1": -15, "ε2": 13}, "interband_ε2": {"0.5 eV": 80, "0.75 eV": 43, "1 eV": 23, "1.25 eV": 23, "1.5 eV": 18, "2 eV": 12, "3 eV": 4.4, "5 eV": 4.2}, "plasmonic_quality_−ε1/ε2_at_633_nm": 1.1, "colour_CIELAB": {"L*": 88, "a*": -1, "b*": 6, "C*": 6}, "sunlight_absorbed_by_an_opaque_piece_percent": 27, "daylight_through_a_10_nm_film_percent": 35, "width_of_hyperbolic_range_eV": 0.0, "absorption_of_a_small_sphere_in_water_um2_per_um3": {"400 to 700 nm": 30, "700 to 1350 nm": 4.4}, "mean_interband_ε2_from_800_to_2500_nm": 32}, "structure": {"origin_choice": 2, "cell": {"a": 4.485, "c": 10.929}, "sites": [["Sr", "2c", 0.25, 0.25, 0.2499], ["Ag", "2a", 0.75, 0.25, 0], ["Ag", "2c", 0.25, 0.25, 0.6322], ["Al", "2b", 0.75, 0.25, 0.5], ["Al", "2c", 0.25, 0.25, 0.8753]], "relaxed_in": "r²SCAN", "starting_structure": "a calculated one from the Alexandria database"}, "ground_state": {"method": "r²SCAN", "program": "dft", "energy_above_hull_meV_per_atom": 46, "magnetic_order": "none"}, "notes_on_the_results": {"notes": ["The free electrons' plasma energy is 5.39 eV (5.8 across c and 4.4 along c). The plasmon is given for light polarised across c, where the crystal conducts best. With the transitions between bands, the lowest plasmon lies at 9.71 eV, where that polarisation's ε₁ rises through zero and ε₂, with the free electrons' part, is 1.2. By axis, the lowest plasmons are: none under 8 eV across c and 3.14 eV along c.", "Up to 8 eV, the mean ε₂ of the transitions between bands has a local peak of 6.0 at 3.7 eV. For light polarised across c, the ε₂ of the transitions between bands is already over 1 at 0.3 eV, the lowest energy that is looked at, so no onset is given. A clear window, in which it stays under 1 just above the plasmon, is looked for only where the plasmon lies under 5 eV.", "At 633 nm, depending on the polarisation, it reflects 73% across c and 75% along c, a contrast of 2 points.", "The absorption of a small sphere of it in water has no strong, clear peak between 0.5 and 5 eV, but rises to 99 μm² per μm³ by 5 eV. The sphere's plasmon needs ε₁ near −3.5 and a small ε₂.", "From 3.14 eV to 3.72 eV, ε₁ is negative for one polarisation and positive for another. But to count as hyperbolic it has to be larger in size than ε₂ in both, and no such range is 0.05 eV wide. Within that stretch it comes nearest at 3.28 eV, where ε is −3.6 + 4.5i across c and 1.4 + 4.5i along c."]}, "run_times": {"this_property": ["r²SCAN single point with independent-particle optics (10 atoms, 256 k-points, 128-point k-mesh for the optics, 131 bands, k·p interpolation between the k-points): 1.8 min on 4 vCPUs (AMD EPYC)."]}}